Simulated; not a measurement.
{"series": "Guests put into the same voids of amorphous Ir₄₅Ta₅₅, in which only the guest changes", "guest": "Mg", "host": "amorphous Ir₄₅Ta₅₅", "what": "One extra Mg atom, put in turn into each cell's roomiest void and the roomiest that lies 4.5 Å or more from that, and the lowest way that was found out of the place in which it comes to rest. That can be the site of a host atom, which it has pushed away. These are single hops, often uphill or with neighbours moving too, and not a path across the film.", "method": "Plane-wave PAW DFT in our DFT code, in neutral cells at the host's own lattice, with a Gaussian smearing of 0.1 eV and no vibrational terms. r²SCAN relaxed the atoms to about 0.025 eV/Å, and ran climbing-image elastic bands to 0.06, at the one k-point (¼, ¼, ¼) and without the program's default test that a top has only one unstable direction. Its energies are single points with a search for lower electronic states, on a shifted 2×2×2 mesh, with a smooth cutoff centred on 570 eV, and are extrapolated to no smearing. PBEsol and RPBE have the same structures, scaled to the host's volume in that functional, with no relaxation or search of their own, so a very low barrier can come out negative. They start from r²SCAN's state, or for a foreign guest from V to Ni afresh, with a moment on it.", "search": "The learned potential PET-MAD-S 1.6 let the guest fall, up to six times, to any lower state that it found within 2 Å or behind a barrier under 0.3 eV. It then pulled it in up to 16 directions until it rested in a well 2 Å or more away, and relaxed up to six of those paths. r²SCAN ran up to four of the lowest. From r²SCAN's start, another learned potential then made bands to up to 32 points around the guest, and r²SCAN ran up to three of the lowest. Where r²SCAN met a lower start, both searches proposed again from there, for up to six rounds in all. r²SCAN's lowest band from the last start that moves the guest 1.8 Å or more is given, with any that ends in a well preferred. In 1 of the voids a like guest's result pointed to a much lower path or site, so its path, or its whole structure with this guest in its place, was tried too, with more rounds from any lower start. ", "definitions": "The solution energy is the cell's with the guest, less the host's and that of an atom of the guest's element. Where the host relaxed to a lower state once the guest was taken out, that state is the reference (host_settled_by_eV). The barrier is the path's top over its start, and the top over the element is the sum of those two. Any settling of the glass along the path counts in its top and end. An element's reference is its crystal, relaxed in each functional: hexagonal close-packed Mg. A rate is (kT/h) exp(−barrier/kT), with that prefactor assumed, for a guest that is already at the start. It ignores the hop back, and so is no rate of diffusion. Neighbours lie within 0.45 Å of the sum of the two covalent radii. Charges and volumes are Bader's, and are null where the program warned of unstable basins at or beside the guest, and for Be, whose charges proved erratic. Moments are Hirshfeld's, and in a host that is otherwise no magnet a small one on the cell alone may be an artefact. atoms_near lists those within 3.6 Å of the guest, by their x, y and z from it in Å. band is at the one k-point, and gives each image's distance of the guest from its start in Å, and its energy in eV. Of the other bands, an unfinished one was usually stopped as too high, so its top is no saddle, and one to no well ends under 0.05 eV below its top. band's_warnings are the program's own codes. estimated_change_at_a_relaxed_volume_eV comes from the pressures and the bulk modulus, and isn't included in any value.", "lab_check": "This missed its check. In 16 scored cases in glasses of metals alone, the main method's mean barrier was on average 48% from the measured activation energy of diffusion (Hahn et al., 1987; Dörner and Mehrer, 1991; Sharma et al., 1994; Faupel et al., 2003; Rigoni et al., 2024), and too low in all, where our mark was 20%. So these single hops' barriers and rates shouldn't be taken for those of long-range diffusion. Changes between guests in one glass were off by a mean of 0.18 eV, or 65% of their measured size, and 8 of the 8 over 0.3 eV had the right sign. Ag's mean barrier in CuZr was 32% over a doubtful measurement that we had set aside beforehand. No solution energy was checked.", "known_errors": "Sites differ, so in nitrides and carbides a case's mean solution energy has a standard error of about 0.24 eV (34% of its typical size), and its mean barrier one of 0.23 eV (18%). In other hosts those are 0.16 eV (26%) and 0.18 eV (16%). A missed path leaves a barrier too high, and a missed site leaves a solution energy too high and usually its barrier too low. A settling of the glass that no run exposed counts as binding, and leaves a solution energy too low. The later rounds of the search lowered the first round's top by over 0.1 eV in 161 of 791 voids. In 5% of hops the motion across the top is chiefly the host's, so the barrier of the guest's own step may differ. In 15 cases, a search twice as hard from another seed moved 90 solution energies by a mean of 0.24 eV (31% of their mean size): 22 down and 14 up by over 0.1 eV, and at worst by 2.0. It moved 88 barriers by a mean of 0.29 eV (22% of their mean size): 22 down and 24 up by over 0.1 eV, and at worst by 2.5. It moved those 15 cases' mean barriers by a mean of 0.16 eV (12% of their mean size). Going from the one k-point to the mesh moved 1309 barriers of voids and vacancies by a mean of 0.05 eV (5% of their mean size), and a 3×3×3 mesh then moved 16 voids' barriers by a mean of 0.02 eV (1% of their mean size). VASP's r²SCAN, on the same structures, differed from 23 barriers by a mean of 0.005 eV (0.5% of their mean size). The test of a top's order left 13 voids' barriers unchanged, 12 of them in metallic glasses. Three more, in trial cells of nitrides, gave no comparison, as the repeat found a lower start. No larger cell was tried.", "the_host": {"cells": "3 periodic cells with no surface, chosen from four or five for a low energy and no strong Bragg peak, though so small a cell can be partly ordered or demixed. Learned potentials quenched them from the melt (NEP89, under 1 GPa, at about 40 and 100 K/ps; PET-MAD-S 1.6 at about 70 K/ps). The learned PET-MAD-S 1.6 annealed each briefly and kept whichever of 630 or more local disturbances, swaps of unlike atoms among them, lowered it, and r²SCAN relaxed it to about zero stress. Such a glass can still settle further, and a deposited film can be more porous, less pure or crystalline.", "atoms_in_a_cell": {"Ir": 45, "Ta": 55}, "in_r²SCAN_without_spin": {"density_g_cm3": 18.39, "one_cell's_rough_bulk_modulus_GPa": 260, "states_at_the_Fermi_level_per_eV_and_atom": 0.63, "mean_Bader_charges_e": {"Ir": -1.43, "Ta": 1.17}}}, "over_the_voids": {"solution_energy_eV": {"count": 6, "mean": {"r²SCAN": 0.91, "PBEsol": 0.88, "RPBE": 0.91}, "r²SCAN's_range": [0.01, 1.69], "r²SCAN's_standard_error": 0.23, "methods'_agreement_beyond_0.05_eV": {"on_each_member's_sign": {"agree": 5, "disagree": 0, "too_close_to_tell": 1}, "on_each_pair's_order": {"agree": 14, "disagree": 0, "too_close_to_tell": 1}}}, "barrier_eV": {"count": 6, "mean": {"r²SCAN": 1.61, "PBEsol": 1.57, "RPBE": 1.51}, "r²SCAN's_range": [0.3, 2.82], "r²SCAN's_standard_error": 0.39, "methods'_agreement_beyond_0.05_eV": {"on_each_member's_sign": {"agree": 6, "disagree": 0}, "on_each_pair's_order": {"agree": 14, "disagree": 0, "too_close_to_tell": 1}}}, "top_over_the_element_eV": {"count": 6, "mean": {"r²SCAN": 2.53, "PBEsol": 2.45, "RPBE": 2.42}, "r²SCAN's_range": [1.3, 3.81], "r²SCAN's_standard_error": 0.38, "methods'_agreement_beyond_0.05_eV": {"on_each_member's_sign": {"agree": 6, "disagree": 0}, "on_each_pair's_order": {"agree": 15, "disagree": 0}}}}, "voids": [{"cell": 1, "took_the_site_of_a_host_atom": "Ir", "solution_energy_eV": {"r²SCAN": 1.69, "PBEsol": 1.67, "RPBE": 1.67}, "barrier_eV": {"r²SCAN": 1.06, "PBEsol": 0.96, "RPBE": 1.0}, "top_over_the_element_eV": {"r²SCAN": 2.75, "PBEsol": 2.63, "RPBE": 2.67}, "end_over_start_eV": {"r²SCAN": -0.41, "PBEsol": -0.55, "RPBE": -0.41}, "log10_of_the_hop's_rate_per_s": {"100 °C": {"r²SCAN": -1.5, "PBEsol": 0.0, "RPBE": -0.7, "spread": 1.5}, "400 °C": {"r²SCAN": 5.2, "PBEsol": 6.0, "RPBE": 5.6, "spread": 0.8}}, "in_r²SCAN": {"start's_distance_from_the_void_Å": 1.4, "at_the_start": {"neighbours": {"Ir": {"count": 2, "shortest_Å": 2.54, "mean_Å": 2.89}, "Ta": {"count": 10, "shortest_Å": 2.63, "mean_Å": 2.99}}, "charge_e": 1.53, "volume_Å³": 5.3, "moment_μB": 0.0, "atoms_near": "Ir -0.51 1.71 -1.81; Ta 0.15 -0.12 2.63; Ta -0.48 -1.78 -2.01; Ta 1.85 0.29 -2.17; Ta 2.72 0.56 0.93; Ta -2.01 -2.17 0.51; Ta -1.07 2.70 0.77; Ta -2.55 -0.05 -1.66; Ta 0.71 -3.05 0.36; Ta 1.63 2.76 -0.39; Ir 2.63 -1.69 -0.80; Ta -3.04 0.53 1.13"}, "host_atoms_displaced_over_1_Å_at_the_start": {"Ir": 1}, "rise_in_the_cell's_pressure_on_insertion_GPa": 2.51, "estimated_change_at_a_relaxed_volume_eV": {"solution_energy": -0.13, "barrier": 0.03}, "at_the_top": {"neighbours": {"Ir": {"count": 3, "shortest_Å": 2.4, "mean_Å": 2.53}, "Ta": {"count": 6, "shortest_Å": 2.62, "mean_Å": 2.77}}, "charge_e": 1.51, "volume_Å³": 4.7, "moment_μB": 0.0, "atoms_near": "Ir -1.97 1.21 -0.66; Ir 1.68 -1.56 -0.85; Ta 1.87 1.18 1.41; Ta -1.32 0.73 2.19; Ta 0.64 0.61 -2.52; Ta -0.51 -2.61 0.34; Ir 1.03 -1.32 2.16; Ta -1.76 -1.29 -1.97; Ta 0.26 3.01 -0.33"}, "moving_most_across_the_top": "Ta, 2.6 Å from the guest", "at_the_end": {"neighbours": {"Ir": {"count": 5, "shortest_Å": 2.7, "mean_Å": 2.86}, "Ta": {"count": 7, "shortest_Å": 2.78, "mean_Å": 3.07}}, "charge_e": 1.57, "volume_Å³": 5.4, "moment_μB": 0.0}, "jump_Å": 2.48, "neighbours_left_behind": 5, "other_atoms_that_moved_over_1_Å": ["Ta 2.4", "Ir 1.9"], "band": [[0.0, 0.0], [0.2, 0.09], [0.5, 0.19], [0.8, 0.42], [1.2, 0.79], [1.2, 0.9], [1.4, 1.08], [1.7, 0.9], [2.0, 0.43], [2.2, -0.11], [2.5, -0.4]], "other_bands'_tops_eV": ["1.08", "1.09", "1.09", "1.09", "1.70 (unfinished)", "2.99 (unfinished)"], "moved_with_spin": false, "rise_in_the_cell's_pressure_from_start_to_top_GPa": -0.32}}, {"cell": 1, "solution_energy_eV": {"r²SCAN": 1.24, "PBEsol": 1.16, "RPBE": 1.25}, "barrier_eV": {"r²SCAN": 1.95, "PBEsol": 1.98, "RPBE": 1.81}, "top_over_the_element_eV": {"r²SCAN": 3.19, "PBEsol": 3.15, "RPBE": 3.06}, "end_over_start_eV": {"r²SCAN": 1.32, "PBEsol": 1.5, "RPBE": 1.25}, "log10_of_the_hop's_rate_per_s": {"100 °C": {"r²SCAN": -13.4, "PBEsol": -13.9, "RPBE": -11.6, "spread": 2.3}, "400 °C": {"r²SCAN": -1.4, "PBEsol": -1.7, "RPBE": -0.4, "spread": 1.3}}, "in_r²SCAN": {"start's_distance_from_the_void_Å": 0.9, "at_the_start": {"neighbours": {"Ir": {"count": 5, "shortest_Å": 2.66, "mean_Å": 2.83}, "Ta": {"count": 7, "shortest_Å": 2.5, "mean_Å": 2.82}}, "charge_e": null, "moment_μB": 0.0, "atoms_near": "Ta 1.58 0.67 -1.82; Ta -2.31 -0.59 1.07; Ta 0.41 0.17 2.61; Ir 1.18 2.30 0.64; Ir 0.33 -1.88 -1.88; Ta 0.11 -2.60 0.93; Ir -0.77 2.39 -1.16; Ta -1.63 0.10 -2.27; Ir -1.32 1.96 1.66; Ta 2.88 0.51 0.83; Ir -2.06 -2.24 -0.87; Ta 2.69 -1.92 -0.73"}, "host_atoms_displaced_over_1_Å_at_the_start": {}, "rise_in_the_cell's_pressure_on_insertion_GPa": 1.84, "estimated_change_at_a_relaxed_volume_eV": {"solution_energy": -0.07, "barrier": -0.13}, "at_the_top": {"neighbours": {"Ir": {"count": 3, "shortest_Å": 2.46, "mean_Å": 2.57}, "Ta": {"count": 5, "shortest_Å": 2.62, "mean_Å": 2.87}}, "charge_e": 1.5, "volume_Å³": 5.5, "moment_μB": 0.0, "atoms_near": "Ir 1.21 1.75 -1.23; Ir -0.30 1.06 2.27; Ta -1.25 -1.80 1.44; Ta -0.72 -1.33 -2.24; Ir 2.24 1.18 1.03; Ta 2.44 -0.64 -1.37; Ta -2.58 1.42 0.33; Ta 1.40 -0.87 2.72; Ir -0.66 3.26 0.68"}, "moving_most_across_the_top": "the guest", "at_the_end": {"neighbours": {"Ir": {"count": 5, "shortest_Å": 2.56, "mean_Å": 2.84}, "Ta": {"count": 7, "shortest_Å": 2.81, "mean_Å": 3.06}}, "charge_e": 1.55, "volume_Å³": 5.4, "moment_μB": 0.0}, "jump_Å": 2.63, "neighbours_left_behind": 6, "other_atoms_that_moved_over_1_Å": ["Ir 1.9"], "band": [[0.0, 0.0], [0.3, 0.2], [0.7, 0.82], [1.1, 1.65], [1.6, 1.88], [2.0, 1.71], [2.4, 1.42], [2.6, 1.23]], "other_bands'_tops_eV": ["1.88", "1.90", "1.90", "1.92", "2.21"], "moved_with_spin": false, "rise_in_the_cell's_pressure_from_start_to_top_GPa": 1.29}}, {"cell": 2, "solution_energy_eV": {"r²SCAN": 0.01, "PBEsol": -0.04, "RPBE": 0.05}, "barrier_eV": {"r²SCAN": 2.43, "PBEsol": 2.44, "RPBE": 2.3}, "top_over_the_element_eV": {"r²SCAN": 2.45, "PBEsol": 2.4, "RPBE": 2.35}, "end_over_start_eV": {"r²SCAN": 2.38, "PBEsol": 2.46, "RPBE": 2.32}, "log10_of_the_hop's_rate_per_s": {"100 °C": {"r²SCAN": -20.0, "PBEsol": -20.1, "RPBE": -18.2, "spread": 1.9}, "400 °C": {"r²SCAN": -5.1, "PBEsol": -5.1, "RPBE": -4.1, "spread": 1.0}}, "in_r²SCAN": {"start's_distance_from_the_void_Å": 0.2, "at_the_start": {"neighbours": {"Ir": {"count": 5, "shortest_Å": 2.51, "mean_Å": 2.62}, "Ta": {"count": 6, "shortest_Å": 2.67, "mean_Å": 2.88}}, "charge_e": 1.55, "volume_Å³": 4.8, "moment_μB": 0.0, "atoms_near": "Ir 1.40 2.08 0.03; Ir -0.32 -1.21 2.24; Ir 2.45 -0.48 0.62; Ir -1.66 -2.08 -0.15; Ta -0.45 -0.63 -2.55; Ta -2.28 0.39 1.44; Ir -2.53 0.38 -1.07; Ta 0.93 -2.71 0.51; Ta -0.91 2.57 -1.05; Ta 0.89 1.07 2.70; Ta 2.28 0.38 -1.98"}, "host_atoms_displaced_over_1_Å_at_the_start": {}, "rise_in_the_cell's_pressure_on_insertion_GPa": 1.87, "estimated_change_at_a_relaxed_volume_eV": {"solution_energy": -0.06, "barrier": -0.05}, "at_the_top": {"neighbours": {"Ir": {"count": 3, "shortest_Å": 2.41, "mean_Å": 2.53}, "Ta": {"count": 5, "shortest_Å": 2.59, "mean_Å": 2.75}}, "charge_e": 1.51, "volume_Å³": 5.0, "moment_μB": 0.0, "atoms_near": "Ir 1.80 -0.06 -1.60; Ir -0.86 0.62 2.22; Ta -0.60 0.72 -2.42; Ta -1.84 -1.82 0.26; Ta 1.61 -0.98 1.80; Ir -2.50 1.08 -0.03; Ta -0.43 2.73 0.58; Ta 2.67 1.52 0.45; Ir 0.24 -3.08 1.10; Ir 1.28 2.87 -1.36; Ir -2.08 -1.56 -2.28"}, "moving_most_across_the_top": "the guest", "at_the_end": {"neighbours": {"Ir": {"count": 4, "shortest_Å": 2.41, "mean_Å": 2.6}, "Ta": {"count": 5, "shortest_Å": 2.58, "mean_Å": 2.69}}, "charge_e": 1.5, "volume_Å³": 4.8, "moment_μB": 0.0}, "jump_Å": 2.83, "neighbours_left_behind": 7, "other_atoms_that_moved_over_1_Å": ["Ta 1.1"], "band": [[0.0, 0.0], [0.1, -0.03], [0.1, 0.04], [0.6, 0.89], [1.6, 2.1], [2.3, 2.44], [2.8, 2.31]], "band's_warnings": ["neb_end_point"], "other_bands'_tops_eV": ["3.30", "3.21 (unfinished)", "3.47 (unfinished)", "4.03 (unfinished)"], "proposed_paths_that_gave_no_band": 2, "moved_with_spin": false, "rise_in_the_cell's_pressure_from_start_to_top_GPa": 0.67}}, {"cell": 2, "took_the_site_of_a_host_atom": "Ta", "solution_energy_eV": {"r²SCAN": 1.0, "PBEsol": 0.95, "RPBE": 0.89}, "barrier_eV": {"r²SCAN": 2.82, "PBEsol": 2.69, "RPBE": 2.69}, "top_over_the_element_eV": {"r²SCAN": 3.81, "PBEsol": 3.64, "RPBE": 3.58}, "end_over_start_eV": {"r²SCAN": -0.09, "PBEsol": -0.2, "RPBE": -0.05}, "log10_of_the_hop's_rate_per_s": {"100 °C": {"r²SCAN": -25.1, "PBEsol": -23.5, "RPBE": -23.4, "spread": 1.7}, "400 °C": {"r²SCAN": -7.9, "PBEsol": -7.0, "RPBE": -7.0, "spread": 0.9}}, "in_r²SCAN": {"start's_distance_from_the_void_Å": 2.0, "at_the_start": {"neighbours": {"Ir": {"count": 6, "shortest_Å": 2.58, "mean_Å": 2.78}, "Ta": {"count": 7, "shortest_Å": 2.88, "mean_Å": 3.07}}, "charge_e": 1.6, "volume_Å³": 5.0, "moment_μB": 0.0, "atoms_near": "Ir -1.27 -2.11 -0.77; Ir -0.14 0.03 2.64; Ir 0.55 1.63 -2.05; Ir 1.69 -2.25 -0.21; Ta 1.87 2.12 0.55; Ta -2.72 0.59 -0.79; Ir -0.77 2.84 -0.20; Ta 2.39 -0.58 1.69; Ir -2.49 -0.62 1.56; Ta 2.76 0.06 -1.20; Ta 0.00 -2.61 1.64; Ta -0.94 -0.07 -3.00; Ta -1.89 2.15 2.04"}, "host_atoms_displaced_over_1_Å_at_the_start": {"Ir": 1, "Ta": 2}, "rise_in_the_cell's_pressure_on_insertion_GPa": 2.86, "estimated_change_at_a_relaxed_volume_eV": {"solution_energy": -0.14, "barrier": -0.01}, "at_the_top": {"neighbours": {"Ir": {"count": 5, "shortest_Å": 2.37, "mean_Å": 2.59}, "Ta": {"count": 5, "shortest_Å": 2.7, "mean_Å": 3.03}}, "charge_e": 1.55, "volume_Å³": 4.9, "moment_μB": 0.0, "atoms_near": "Ir -0.26 -0.48 -2.30; Ir 0.50 2.27 0.82; Ir -2.11 0.98 0.89; Ta 1.05 -2.44 0.50; Ir -1.59 -2.29 0.42; Ir 2.35 -0.99 -1.21; Ta 2.64 0.53 0.88; Ta -0.13 -0.56 2.81; Ta -1.80 2.04 -1.84; Ta -3.32 -0.64 -0.78"}, "moving_most_across_the_top": "Ir, 2.4 Å from the guest", "at_the_end": {"neighbours": {"Ir": {"count": 7, "shortest_Å": 2.6, "mean_Å": 2.9}, "Ta": {"count": 6, "shortest_Å": 2.94, "mean_Å": 3.09}}, "charge_e": 1.6, "volume_Å³": 5.3, "moment_μB": 0.0}, "jump_Å": 2.32, "neighbours_left_behind": 7, "other_atoms_that_moved_over_1_Å": ["Ir 2.9", "Ta 1.1"], "band": [[0.0, 0.0], [0.1, 0.23], [0.2, 0.5], [0.4, 1.25], [1.2, 2.59], [1.8, 2.83], [2.1, 2.49], [2.2, 1.94], [2.3, 0.98], [2.4, 0.68], [2.3, 0.01]], "other_bands'_tops_eV": ["2.91", "2.74 (to no well)", "3.39 (unfinished)", "4.93 (unfinished)"], "moved_with_spin": false, "rise_in_the_cell's_pressure_from_start_to_top_GPa": 0.13}}, {"cell": 3, "solution_energy_eV": {"r²SCAN": 1.0, "PBEsol": 0.84, "RPBE": 0.94}, "barrier_eV": {"r²SCAN": 0.3, "PBEsol": 0.38, "RPBE": 0.3}, "top_over_the_element_eV": {"r²SCAN": 1.3, "PBEsol": 1.22, "RPBE": 1.23}, "end_over_start_eV": {"r²SCAN": 0.15, "PBEsol": 0.05, "RPBE": 0.15}, "log10_of_the_hop's_rate_per_s": {"100 °C": {"r²SCAN": 8.8, "PBEsol": 7.8, "RPBE": 8.9, "spread": 1.1}, "400 °C": {"r²SCAN": 10.9, "PBEsol": 10.3, "RPBE": 10.9, "spread": 0.6}}, "in_r²SCAN": {"start's_distance_from_the_void_Å": 2.1, "at_the_start": {"neighbours": {"Ir": {"count": 5, "shortest_Å": 2.56, "mean_Å": 2.79}, "Ta": {"count": 7, "shortest_Å": 2.72, "mean_Å": 3.0}}, "charge_e": 1.57, "volume_Å³": 5.1, "moment_μB": 0.0, "atoms_near": "Ir 0.42 2.44 -0.67; Ir 1.69 -1.02 1.66; Ta -2.65 -0.21 0.59; Ir -0.96 -2.48 0.89; Ta 1.47 -1.90 -1.60; Ir -1.53 2.17 1.21; Ta 2.86 0.38 -0.60; Ta -1.67 -1.71 -1.78; Ta -1.99 1.66 -1.54; Ta 1.79 1.61 1.83; Ir -0.49 0.20 -3.03; Ta -0.71 -1.00 3.23"}, "host_atoms_displaced_over_1_Å_at_the_start": {"Ir": 2}, "rise_in_the_cell's_pressure_on_insertion_GPa": 1.84, "estimated_change_at_a_relaxed_volume_eV": {"solution_energy": -0.06, "barrier": -0.07}, "at_the_top": {"neighbours": {"Ir": {"count": 4, "shortest_Å": 2.45, "mean_Å": 2.6}, "Ta": {"count": 6, "shortest_Å": 2.75, "mean_Å": 2.98}}, "charge_e": 1.56, "volume_Å³": 5.1, "moment_μB": 0.0, "atoms_near": "Ir 1.65 -1.74 0.51; Ir 0.09 1.55 -1.96; Ir -1.99 1.69 -0.16; Ta -2.48 -0.91 -0.76; Ta 2.46 1.03 0.86; Ir 0.78 -0.01 2.71; Ta -1.06 -1.71 2.15; Ta -1.24 1.57 2.32; Ta 2.44 -0.27 -1.94; Ta 0.49 3.19 0.06; Ir -1.13 -3.18 -0.43; Ir -0.30 -0.74 -3.46"}, "moving_most_across_the_top": "Ir, 3.6 Å from the guest", "at_the_end": {"neighbours": {"Ir": {"count": 5, "shortest_Å": 2.47, "mean_Å": 2.62}, "Ta": {"count": 6, "shortest_Å": 2.71, "mean_Å": 2.88}}, "charge_e": 1.56, "volume_Å³": 4.6, "moment_μB": 0.0}, "jump_Å": 2.56, "neighbours_left_behind": 6, "other_atoms_that_moved_over_1_Å": ["Ir 1.4", "Ir 1.3", "Ta 1.0"], "band": [[0.0, 0.0], [0.3, 0.2], [0.7, 0.24], [1.0, 0.18], [1.2, 0.32], [1.6, 0.32], [1.8, 0.32], [1.8, 0.04], [2.0, -0.08], [2.4, 0.18], [2.6, 0.2]], "band's_warnings": ["neb_end_point"], "other_bands'_tops_eV": ["2.76 (unfinished)", "3.22 (unfinished)", "3.40 (unfinished)"], "moved_with_spin": false, "rise_in_the_cell's_pressure_from_start_to_top_GPa": 0.77}}, {"cell": 3, "solution_energy_eV": {"r²SCAN": 0.56, "PBEsol": 0.69, "RPBE": 0.64}, "barrier_eV": {"r²SCAN": 1.11, "PBEsol": 0.98, "RPBE": 0.96}, "top_over_the_element_eV": {"r²SCAN": 1.67, "PBEsol": 1.67, "RPBE": 1.61}, "end_over_start_eV": {"r²SCAN": 0.77, "PBEsol": 0.59, "RPBE": 0.64}, "log10_of_the_hop's_rate_per_s": {"100 °C": {"r²SCAN": -2.1, "PBEsol": -0.3, "RPBE": -0.1, "spread": 2.0}, "400 °C": {"r²SCAN": 4.9, "PBEsol": 5.8, "RPBE": 5.9, "spread": 1.0}}, "in_r²SCAN": {"start's_distance_from_the_void_Å": 0.7, "at_the_start": {"neighbours": {"Ir": {"count": 4, "shortest_Å": 2.42, "mean_Å": 2.57}, "Ta": {"count": 8, "shortest_Å": 2.8, "mean_Å": 3.0}}, "charge_e": 1.57, "volume_Å³": 4.7, "moment_μB": 0.0, "atoms_near": "Ir -1.38 1.94 0.46; Ir 1.29 -1.85 0.95; Ir -1.19 -1.89 -1.09; Ta -0.93 1.54 -2.14; Ta 0.61 0.95 2.56; Ta 1.38 -1.68 -1.81; Ir 1.80 0.84 -2.13; Ta 1.17 2.64 -0.34; Ta 2.89 0.37 0.55; Ta -3.07 -0.10 -0.75; Ta -1.57 -2.47 1.38; Ta -2.26 0.48 2.36"}, "host_atoms_displaced_over_1_Å_at_the_start": {}, "rise_in_the_cell's_pressure_on_insertion_GPa": 2.55, "estimated_change_at_a_relaxed_volume_eV": {"solution_energy": -0.13, "barrier": -0.03}, "at_the_top": {"neighbours": {"Ir": {"count": 5, "shortest_Å": 2.4, "mean_Å": 2.74}, "Ta": {"count": 7, "shortest_Å": 2.77, "mean_Å": 2.97}}, "charge_e": 1.56, "volume_Å³": 4.9, "moment_μB": 0.0, "atoms_near": "Ir -0.36 2.08 -1.13; Ir -0.48 -2.12 1.24; Ta 1.97 -0.04 1.94; Ir -1.41 0.24 2.41; Ta 0.27 -0.06 -2.82; Ta 1.78 -2.12 -0.81; Ta -2.79 -0.78 0.38; Ir -2.19 0.03 -2.01; Ta -0.98 -2.47 -1.40; Ir 2.68 0.24 -1.37; Ta -0.59 2.55 1.54; Ta 2.02 2.68 -0.19"}, "moving_most_across_the_top": "Ta, 3.4 Å from the guest", "at_the_end": {"neighbours": {"Ir": {"count": 4, "shortest_Å": 2.45, "mean_Å": 2.68}, "Ta": {"count": 7, "shortest_Å": 2.74, "mean_Å": 2.89}}, "charge_e": 1.55, "volume_Å³": 4.8, "moment_μB": 0.0}, "jump_Å": 2.32, "neighbours_left_behind": 6, "other_atoms_that_moved_over_1_Å": ["Ir 2.5"], "band": [[0.0, 0.0], [0.1, 0.24], [0.2, 0.27], [0.6, 0.7], [0.8, 0.97], [1.2, 0.45], [1.4, 0.45], [1.7, 0.29], [2.0, 0.84], [2.3, 1.07], [2.3, 0.63]], "other_bands'_tops_eV": ["1.35", "1.63", "1.63", "2.36 (unfinished)", "1.66 (unfinished)"], "moved_with_spin": false, "rise_in_the_cell's_pressure_from_start_to_top_GPa": 0.31}}], "run_times": ["a search for paths on the learned potential PET-MAD-S 1.6 (101 atoms): 7,466 s on 16 vCPUs (Intel Xeon).", "r²SCAN relaxations and elastic bands in our DFT code, for a guest in a void, 14 runs (101 atoms): 65 to 176 s each on one H100.", "searches for saddles and their ends with a learned potential, and not DFT, 6 runs (101 atoms): 43 to 134 s each on one shared H100.", "searches for lower electronic states, and single points in r²SCAN, PBEsol and RPBE, in our DFT code, 7 runs (100 to 101 atoms): 60 to 180 s each on one H100.", "r²SCAN relaxation of an element's crystal in our DFT code (2 atoms): 10 s on 8 vCPUs (AMD EPYC 9755).", "PBEsol relaxation of an element's crystal in our DFT code (2 atoms): 8 s on 8 vCPUs (AMD EPYC 9755).", "RPBE relaxation of an element's crystal in our DFT code (2 atoms): 11 s on 8 vCPUs (AMD EPYC 9755).", "searches for lower electronic states, and single points in r²SCAN, PBEsol and RPBE, in our DFT code, 2 runs (100 atoms): 58 to 59 s each on one H200."]}